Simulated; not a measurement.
{"formula": "TcO2F", "space_group": "Imma", "property": "electric field gradients and quadrupole couplings", "method": {"name": "r²SCAN", "program": "dft", "known_error": "In our tests on 74 crystals, 83 quadrupole couplings of various elements lay typically 10% from the measured ones, and within 25% four times in five, though small ones can be far off."}, "notes": ["The gradients are for atoms at rest. Vzz is the tensor's principal value of largest size. A coupling is the size of eQVzz/h, for the isotope's tabulated quadrupole moment Q (Stone, IAEA, INDC(NDS)-0833, 2021). A site's number counts its element's sites in the structure's order."], "caution": "Some of these results are doubtful; see the notes after them.", "values": {"sites": {"Tc": {"Vzz_1e21_V_per_m2": -13.6, "asymmetry": 0.11, "isotope": "99Tc", "quadrupole_coupling_size_MHz": 42.6, "highest_NQR_line_MHz": 7.08}, "O1": {"Vzz_1e21_V_per_m2": 4.41, "asymmetry": 0.06, "Vzz_axis": "at 17° to its shortest bond (to Tc)", "isotope": "17O", "quadrupole_coupling_size_MHz": 2.73, "highest_NQR_line_MHz": 0.818}, "O2": {"Vzz_1e21_V_per_m2": 5.91, "asymmetry": 0.49, "Vzz_axis": "towards a neighbouring Tc", "isotope": "17O", "quadrupole_coupling_size_MHz": 3.66, "highest_NQR_line_MHz": 1.05}, "F": {"Vzz_1e21_V_per_m2": 15.6, "asymmetry": 0.06}}}, "structure": {"cell": {"a": 5.46, "b": 7.385, "c": 5.459}, "sites": [["Tc", "4e", 0, 0.25, 0.0317], ["O", "4a", 0, 0, 0], ["O", "4c", 0.25, 0.25, 0.25], ["F", "4d", 0.25, 0.25, 0.75]], "relaxed_in": "r²SCAN", "starting_structure": "a calculated one from the Alexandria database"}, "ground_state": {"method": "r²SCAN", "program": "dft", "energy_above_hull_meV_per_atom": 0, "magnetic_order": "none"}, "notes_on_the_results": {"notes": ["By Löwdin's projections, O1's p orbital along the axis of Vzz holds 1.51 electrons, and the two across it 1.64 each on average; O2's p orbital along the axis of Vzz holds 1.47 electrons, and the two across it 1.62 each on average. These counts move charge from anions to cations, so they compare only between sites with like neighbours, and to about 0.03 electron. In our tests an imbalance of under 0.2 electron followed the gradient poorly.", "At Tc and F, a coarser mesh of k-points may change the gradient by up to a quarter, or by 0.04 × 10²¹ V/m² where it is small.", "The remaining notes are on the crystal's structure and ground state.", "The crystal's relaxation began in space group Ima2 with 8 atoms in the primitive cell, and ended within 0.03 Å of the higher symmetry of space group Imma."]}, "run_times": {"this_property": ["r²SCAN single point with electric field gradients, 2 runs (8 atoms): 9 s (12×12×12 k-mesh) and 30 s (15×15×15 k-mesh) on 16 vCPUs.", "r²SCAN single point (8 atoms, 9×9×9 k-mesh): 26 s on 4 vCPUs (AMD EPYC).", "Together these used 12 vCPU-minutes."]}}